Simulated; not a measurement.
{"formula": "MnFeSb6", "space_group": "C2/m", "property": "Mössbauer parameters", "of": {"nucleus": "121Sb"}, "method": {"name": "r²SCAN+rVV10", "program": "dft", "known_error": "In our tests its isomer shifts missed 16 measured ones by 0.5 mm/s on average, and its quadrupole couplings missed 83 measured ones of various elements, three of them Sb's, by 10% in the median."}, "notes": ["The parameters are for atoms at rest. Velocities are for the γ ray of 37.13 keV. The coupling is eQVzz, for the ground level's tabulated quadrupole moment Q of −543 mb (Stone, IAEA, INDC(NDS)-0833, 2021). A site's number counts its element's sites in the structure's order.", "The hyperfine field rests on the calculated magnetic order, leaves out its orbital and dipolar parts, and isn't given as a value. At Sb in Pd₂MnSb it was 15% too large (Phys. Rev. C 13, OSTI 7362589).", "The isomer shift is against InSb, from the density at the nucleus by a straight line that is fitted to the measured shifts of 16 sites. In our tests that line put InSb itself at +0.47 mm/s, and not at zero. How well it ranks similar crystals hasn't been tested.", "Spin–orbit coupling is left out, which can move the gradients at and beside Sb. In our tests it moved some heavy elements' by next to nothing, and Bi's in Bi₂Se₃ by over half.", "The gradients are those of the magnetic state, whose order, uneven filling of the orbitals or slight distortion can give a site a gradient or an asymmetry that the structure's symmetry forbids.", "The remaining notes are on the crystal's structure and ground state.", "r²SCAN puts the magnetic metals Cr, Fe and Co too low in energy beside many of their compounds, so one that has been made can seem unstable, most of all where that element is among its competing phases.", "r²SCAN+rVV10 can give a metal moments that are too large, or that the real one lacks, and can choose the wrong order."], "structure": {"cell": {"a": 13.038, "b": 9.192, "c": 9.278, "beta": 134.62}, "sites": [["Mn", "4e", 0.25, 0.25, 0], ["Fe", "4f", 0.25, 0.25, 0.5], ["Sb", "4i", 0.1484, 0, 0.7993], ["Sb", "4i", 0.176, 0, 0.5175], ["Sb", "8j", 0.0108, 0.3439, 0.35], ["Sb", "8j", 0.1545, 0.1624, 0.1666]], "relaxed_in": "r²SCAN+rVV10", "starting_structure": "a calculated one from the Alexandria database"}, "values": {"sites": {"Sb1": {"isomer_shift_mm_per_s": -0.61, "quadrupole_coupling_mm_per_s": 5.46, "Vzz_1e21_V_per_m2": -12.5, "asymmetry": 0.74, "Vzz_axis": "along b", "contact_hyperfine_field_T": null}, "Sb2": {"isomer_shift_mm_per_s": -0.89, "quadrupole_coupling_mm_per_s": 13.74, "Vzz_1e21_V_per_m2": -31.3, "asymmetry": 0.52, "Vzz_axis": "along b", "contact_hyperfine_field_T": null}, "Sb3": {"isomer_shift_mm_per_s": -0.69, "quadrupole_coupling_mm_per_s": 9.31, "Vzz_1e21_V_per_m2": -21.2, "asymmetry": 0.59, "Vzz_axis": "at 18° to its shortest bond (to Fe)", "contact_hyperfine_field_T": null}, "Sb4": {"isomer_shift_mm_per_s": -0.67, "quadrupole_coupling_mm_per_s": 9.32, "Vzz_1e21_V_per_m2": -21.3, "asymmetry": 0.62, "Vzz_axis": "at 22° to its shortest bond (to Fe)", "contact_hyperfine_field_T": null}}, "mean_isomer_shift_mm_per_s": -0.71}, "ground_state": {"method": "r²SCAN+rVV10", "program": "dft", "energy_above_hull_meV_per_atom": 36, "magnetic_order": "ferrimagnetic"}, "notes_on_the_results": {"notes": ["At Sb1 the calculation gives a contact hyperfine field of +5.4 T, counted as positive along the crystal's net spin moment.", "At Sb2 the calculation gives a contact hyperfine field of −9.2 T, counted as positive along the crystal's net spin moment.", "At Sb3 the calculation gives a contact hyperfine field of −4.6 T, counted as positive along the crystal's net spin moment.", "At Sb4 the calculation gives a contact hyperfine field of −2.5 T, counted as positive along the crystal's net spin moment.", "By Löwdin's projections, Sb2's valence shell holds 1.71 s and 3.23 p electrons, of which the p orbital along the axis of Vzz holds 1.25 electrons, and the two across it 0.99 each on average; Sb3's valence shell holds 1.72 s and 3.37 p electrons, of which the p orbital along the axis of Vzz holds 1.25 electrons, and the two across it 1.06 each on average; Sb4's valence shell holds 1.72 s and 3.37 p electrons, of which the p orbital along the axis of Vzz holds 1.26 electrons, and the two across it 1.06 each on average. These counts move charge from anions to cations, so they compare only between sites with like neighbours, and to about 0.03 electron. In our tests such counts followed large changes of a gradient, but not always those of about 10%. In a few test crystals an s electron was worth about −19 mm/s of shift, and a p electron +1."]}, "run_times": {"this_property": ["r²SCAN+rVV10 single point with electric field gradients, 2 runs (16 atoms, spin-polarised): 2.3 min (252 k-points) and 4.2 min (500 k-points) on 16 vCPUs (AMD EPYC).", "r²SCAN+rVV10 single point (16 atoms, 252 k-points, spin-polarised): 2.4 min on 16 vCPUs (AMD EPYC).", "Together these used 2.4 vCPU-hours."]}}